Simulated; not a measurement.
{"formula": "YS2", "space_group": "C2/m", "property": "shifts of the vibrations at Γ with pressure", "method": {"name": "harmonic modes at Γ, from force constants by perturbation theory in r²SCAN, in cells with 2% less and more volume, with the shape and atoms relaxed", "program": "The DFT code, with our own scripts for the modes and their slopes", "known_error": "In our tests on 14 insulators without moments, half of 62 measured slopes, all under 10 cm⁻¹ per GPa, were met within 0.4, and nine in ten within 1.1."}, "notes": ["A Grüneisen parameter is −d ln ν/d ln V, and a slope is that times the frequency over the bulk modulus, both at zero pressure and 0 K.", "In our tests, two codes' Grüneisen parameters differed by up to 0.15 for lines above 170 cm⁻¹, and mostly by up to 0.4 for those from 90 to 150, and none under 90 was compared. For a line near 90 cm⁻¹ that pressure softens fast, they were −5.9 and −4.4.", "Polar modes are taken at their transverse frequencies.", "The cell's angles change too, so the axes' changes needn't add up to the volume's.", "The remaining notes are on the crystal's structure and ground state.", "The gap in r²SCAN is typically 20 to 30% too narrow, by our tests."], "structure": {"cell": {"a": 8.836, "b": 4.281, "c": 7.324, "beta": 95.53}, "sites": [["Y", "4i", 0.1779, 0, 0.2216], ["S", "4i", 0.1365, 0, 0.8466], ["S", "4i", 0.3925, 0, 0.5449]], "relaxed_in": "r²SCAN", "starting_structure": "a calculated one from the Open Quantum Materials Database"}, "values": {"highest_mode_slope_cm-1_per_GPa": 5.6, "highest_mode_gruneisen_parameter": 0.81, "least_gruneisen_parameter_of_modes_from_50_cm-1": 0.1, "modes": [{"frequency_cm-1": 88, "symmetry": "Bg", "allowed_in": "Raman", "gruneisen_parameter": 0.1, "slope_cm-1_per_GPa": 0.1, "kinetic_energy_and_motion": "Y 77%, S 23%"}, {"frequency_cm-1": 109, "symmetry": "Ag", "allowed_in": "Raman", "gruneisen_parameter": 1.1, "slope_cm-1_per_GPa": 1.6, "kinetic_energy_and_motion": "Y 90%"}, {"frequency_cm-1": 184, "symmetry": "Bu", "allowed_in": "infrared", "gruneisen_parameter": 1.17, "slope_cm-1_per_GPa": 2.9, "kinetic_energy_and_motion": "S 83%, Y 17%; shifts S₂ groups"}, {"frequency_cm-1": 185, "symmetry": "Ag", "allowed_in": "Raman", "gruneisen_parameter": 0.97, "slope_cm-1_per_GPa": 2.4, "kinetic_energy_and_motion": "Y 96%"}, {"frequency_cm-1": 198, "symmetry": "Au", "allowed_in": "infrared", "gruneisen_parameter": 1.93, "slope_cm-1_per_GPa": 5.1, "kinetic_energy_and_motion": "S 90%; shifts S₂ groups"}, {"frequency_cm-1": 219, "symmetry": "Bg", "allowed_in": "Raman", "gruneisen_parameter": 1.11, "slope_cm-1_per_GPa": 3.3, "kinetic_energy_and_motion": "S 97%"}, {"frequency_cm-1": 221, "symmetry": "Bu", "allowed_in": "infrared", "gruneisen_parameter": 2.22, "slope_cm-1_per_GPa": 6.6, "kinetic_energy_and_motion": "S 64%, Y 36%; stretches Y–S"}, {"frequency_cm-1": 224, "symmetry": "Au", "allowed_in": "infrared", "gruneisen_parameter": 1.59, "slope_cm-1_per_GPa": 4.8, "kinetic_energy_and_motion": "S 68%, Y 32%; stretches Y–S"}, {"frequency_cm-1": 233, "symmetry": "Ag", "allowed_in": "Raman", "gruneisen_parameter": 1.23, "slope_cm-1_per_GPa": 3.9, "kinetic_energy_and_motion": "S 100%; turns S₂ groups"}, {"frequency_cm-1": 250, "symmetry": "Bg", "allowed_in": "Raman", "gruneisen_parameter": 1.29, "slope_cm-1_per_GPa": 4.3, "kinetic_energy_and_motion": "S 80%, Y 20%; turns S₂ groups"}, {"frequency_cm-1": 256, "symmetry": "Bu", "allowed_in": "infrared", "gruneisen_parameter": 1.28, "slope_cm-1_per_GPa": 4.4, "kinetic_energy_and_motion": "S 89%"}, {"frequency_cm-1": 257, "symmetry": "Bu", "allowed_in": "infrared", "gruneisen_parameter": 1.94, "slope_cm-1_per_GPa": 6.7, "kinetic_energy_and_motion": "S 80%, Y 20%; stretches Y–S"}, {"frequency_cm-1": 260, "symmetry": "Ag", "allowed_in": "Raman", "gruneisen_parameter": 1.29, "slope_cm-1_per_GPa": 4.5, "kinetic_energy_and_motion": "S 96%"}, {"frequency_cm-1": 279, "symmetry": "Ag", "allowed_in": "Raman", "gruneisen_parameter": 1.87, "slope_cm-1_per_GPa": 7.0, "kinetic_energy_and_motion": "S 90%; stretches Y–S"}, {"frequency_cm-1": 517, "symmetry": "Ag", "allowed_in": "Raman", "gruneisen_parameter": 0.81, "slope_cm-1_per_GPa": 5.6, "kinetic_energy_and_motion": "S 100%; stretches S–S"}], "bulk_modulus_GPa": 74, "percent_change_of_axes_for_1_percent_of_volume": {"a": 0.18, "b": 0.48, "c": 0.33}}, "ground_state": {"method": "r²SCAN", "program": "dft", "energy_above_hull_meV_per_atom": 3, "magnetic_order": "none"}, "notes_on_the_results": {"notes": ["A separate calculation of its harmonic spectrum, by frozen waves, found no imaginary mode at its own wavevectors."]}, "run_times": {"this_property": ["r²SCAN relaxation in a fixed cell, 7 runs (6 atoms, 300 k-points): from 7 s (3 steps) to 13 s (5 steps) on 16 vCPUs (AMD EPYC), summing to 67 s.", "r²SCAN DFPT Γ-point phonons with their ground state, 3 runs (6 atoms, 108 k-points): 6 to 14 s each on 16 vCPUs, summing to 31 s.", "Together these used 26 vCPU-minutes."]}}